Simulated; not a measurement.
{"formula": "Fr2PuBr6", "space_group": "Fm-3m", "property": "a calculation that gave no result", "of": {"calculation": "the phonons' Boltzmann equation", "settings": {"functional": "r2SCAN", "temperature": 300, "grain": 100}}, "method": {"name": "the phonons' Boltzmann equation, for the crystal as relaxed in r²SCAN+rVV10", "program": "dft"}, "notes": ["The remaining notes are on the crystal's structure and ground state.", "Nearly all the compounds of Fr from which the hull is built are copies of like elements' compounds, so a missing competing phase is likelier than usual.", "A partly filled 5f shell has several states in r²SCAN, and a calculation can end in one that is up to 0.1 eV per atom above the lowest, with another gap and another ranking of the magnetic orders.", "r²SCAN puts the filled 5f levels of plutonium too high and the empty ones too low, so the real gap may be much wider than r²SCAN's, as it was by 1.5 to 2 eV in our tests of three dioxides.", "r²SCAN+rVV10 can choose the wrong magnetic order, or give one to a crystal that really has none."], "caution": "The crystal's structure or ground state is in some doubt; see the notes after the results.", "structure": {"cell": {"a": 11.041}, "sites": [["Fr", "8c", 0.25, 0.25, 0.25], ["Pu", "4a", 0, 0, 0], ["Br", "24e", 0.2491, 0, 0]], "relaxed_in": "r²SCAN+rVV10", "starting_structure": "a guess, made by putting other elements into another crystal's structure, with its cell estimated from like compounds, by learned potentials and a fit to DFT's volumes"}, "ground_state": {"method": "r²SCAN+rVV10", "program": "dft", "energy_above_hull_meV_per_atom": 14, "magnetic_order": "antiferromagnetic"}, "notes_on_the_results": {"notes": ["The conductivity isn't settled, since in 2 of the first 2 pairs of displaced supercells the electrons settled with other magnetic moments than the crystal's at rest.", "The remaining notes are on the crystal's structure and ground state.", "The crystal lies 14 meV per atom above another structure of this formula, one built by analogy with a form of Cs₂PuCl₆, in space group P-3m1.", "The ground state's moments on plutonium are the spins alone, without the orbital moments that spin–orbit coupling brings. The real moments on plutonium, and their order, may be quite different, or they may vanish.", "In its magnetic order, a distortion strains the crystal by up to 0.4% and shifts atoms by up to 0.01 Å, which is averaged out in the structure that is given."]}, "run_times": {"this_calculation": ["Drawing of randomly displaced supercells: 1 s on 4 vCPUs (AMD EPYC).", "r²SCAN+rVV10 single point, with its SCF unconverged, 2 runs (90 atoms, 4 k-points, spin-polarised): 27 to 42 min each on 32 vCPUs (Intel Xeon).", "r²SCAN+rVV10 single point, with its SCF unconverged (54 atoms, 6 k-points, spin-polarised): 26 min on 16 vCPUs (Intel Xeon).", "r²SCAN+rVV10 single point, 3 runs (spin-polarised): from 70 min (54 atoms, 6 k-points) to 2.7 h (90 atoms, 4 k-points) on 32 vCPUs (Intel Xeon), summing to 5.7 h.", "r²SCAN+rVV10 single point (54 atoms, 6 k-points, spin-polarised): 63 min on 16 vCPUs (Intel Xeon).", "Together these used 242 vCPU-hours."]}}